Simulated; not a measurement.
{"formula": "In3Sn", "space_group": "P4/mmm", "property": "surface energy and work function", "of": {"face": "(1 0 0)", "termination": "half a plane of InSn, with 2 In at 2.44 Å beneath it as cut"}, "method": {"name": "r²SCAN on a slab", "program": "dft"}, "notes": ["The cut leaves half of one plane on each side, and a face that ends in a whole plane can have very different values.", "The cut breaks 27.6 In–Sn (3.30 to 3.45 Å) and 18.4 In–In (3.30 to 3.45 Å) bonds per nm², for the two new faces together.", "The slab is bare and stoichiometric. A learned potential (PET-OMat) chose its cut and starting positions, from which r²SCAN relaxed it.", "The values leave out spin–orbit coupling.", "The remaining notes are on the crystal's structure and ground state.", "r²SCAN puts grey tin, the reference for Sn, about 0.1 eV per atom too far below white tin, the metal (against the real difference in Mehl et al., arXiv:2010.07168). So a metal's formation energy can be about 0.1 eV too high for each Sn atom, as our fit to measured intermetallics also finds, with a wide scatter. That changes its energy above the hull only where elemental Sn is a competing phase."], "caution": "Some of these results are doubtful; see the notes after them.", "values": {"surface_energy_J_per_m2": null, "work_function_eV": null}, "structure": {"cell": {"a": 4.88, "c": 4.458}, "sites": [["In", "1a", 0, 0, 0], ["In", "2e", 0, 0.5, 0.5], ["Sn", "1c", 0.5, 0.5, 0]], "relaxed_in": "r²SCAN", "starting_structure": "a calculated one from the Alexandria database", "slab": {"atoms": 24, "thickness_A": 14.6, "surface_cell": {"a": 4.46, "b": 9.76, "gamma": 90.0}}}, "ground_state": {"method": "r²SCAN", "program": "dft", "energy_above_hull_meV_per_atom": 73, "magnetic_order": "none"}, "notes_on_the_results": {"notes": ["More than 3.5 Å below the face, neighbouring atoms move 0.8 Å against each other as the slab relaxes, so it may no longer be a piece of this crystal. So its figures are unreliable, and none is given as a value.", "The remaining notes are on the crystal's structure and ground state.", "The crystal's relaxation began in space group Pmmm with 4 atoms in the primitive cell, and ended within 0.03 Å of the higher symmetry of space group P4/mmm."], "on_the_method": {"known_error": "None applies, since it gives no value."}}, "run_times": {"this_property": ["The learned potential PET-OMat, first guess at the structure, which DFT may not use (4 atoms): 7 s on 4 vCPUs (AMD EPYC).", "The learned potential PET-OMat, screening and relaxations of candidate slabs, 3 runs (at most 112 atoms): from 31 s (1 face) to 2.8 min (13 faces) on 16 vCPUs (AMD EPYC), summing to 3.9 min.", "r²SCAN relaxation in a fixed cell, 5 runs (cell with vacuum): from 15 s (12 atoms, 64 k-points, 4 steps) to 2.9 min (24 atoms, 32 k-points, 12 steps) on 16 vCPUs, summing to 7.7 min.", "r²SCAN single point, 6 runs: from 10 s (8 atoms, 1,092 k-points) to 46 s (24 atoms, 72 k-points, cell with vacuum) on 16 vCPUs, summing to 2.4 min.", "r²SCAN single point, 4 runs: from 18 s (4 atoms, 2,160 k-points) to 50 s (12 atoms, 144 k-points, cell with vacuum) on 4 vCPUs (Intel Xeon), summing to 2.2 min.", "Together these used 3.9 vCPU-hours.", "These runs were for 5 cuts of its faces together."]}}